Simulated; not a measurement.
{"formula": "Cr2IrB2", "space_group": "Pnnm", "property": "magnetic moments under pressure", "method": {"name": "r²SCAN, from cells of slightly less and more volume with the shape and atoms relaxed, at 0 K", "program": "dft", "known_error": "In our tests of r²SCAN on three strongly magnetic metals, the net moment's fall with pressure was within 12% of the measured one in two of them, but three times too small in YFe₂, and in 29 crystals whose d ln m/d ln V was 1 or more, another meta-GGA found no magnetic order in half, and typically differed by a factor of two in the rest."}, "notes": ["r²SCAN can give V, Cr or Mn moments that are too large, or that the real metal lacks, and may then make it far too soft. In one test, on ten metals in which a third or more of the atoms were of those elements and had at least 1 μB, three bulk moduli were 24 to 43% below the measured ones, and the rest within 18%.", "The values leave out spin–orbit coupling.", "The remaining notes are on the crystal's structure and ground state.", "r²SCAN puts the magnetic metals Cr, Fe and Co too low in energy beside many of their compounds, so one that has been made can seem unstable, most of all where that element is among its competing phases.", "r²SCAN can give a metal moments that are too large, or that the real one lacks, and can choose the wrong order."], "values": {"log_moment_slope_with_log_volume": 1.96, "hydrostatic_bulk_modulus_GPa": 226}, "structure": {"cell": {"a": 6.987, "b": 9.013, "c": 3.237}, "sites": [["Cr", "4g", 0.0759, 0.1308, 0], ["Cr", "4g", 0.3104, 0.87, 0], ["Ir", "4g", 0.1257, 0.6096, 0], ["B", "4g", 0.3797, 0.2618, 0], ["B", "4g", 0.3824, 0.4586, 0]], "relaxed_in": "r²SCAN", "starting_structure": "a calculated one from the Materials Project"}, "ground_state": {"method": "r²SCAN", "program": "dft", "energy_above_hull_meV_per_atom": 20, "magnetic_order": "antiferromagnetic"}, "notes_on_the_results": {"notes": ["With 2% less and more volume (steps of 0.02 in ln V), and the shape and atoms relaxed, in the same magnetic order, the pressure changes by +4.72 and −4.31 GPa, which is a bulk modulus of 226 GPa. Each 1% of volume changes a by 0.35%, b by 0.25% and c by 0.40%.", "The integral of the spin density's size, which is 1.03 μB per atom, changes by −3.98% when squeezed and by +3.86% when stretched, so d ln m/d ln V is 1.96.", "The remaining notes are on the crystal's structure and ground state.", "Another structure of this formula, one from the Materials Project in space group Cmcm, lies 18 meV per atom below the crystal."]}, "run_times": {"this_property": ["r²SCAN relaxation in a fixed cell, 6 runs (20 atoms, 440 k-points, spin-polarised): from 74 s (2 steps) to 2.4 min (4 steps) on 16 vCPUs (AMD EPYC), summing to 11 min."]}}